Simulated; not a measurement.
{"formula": "GdRu2Al10", "space_group": "Cmcm", "property": "surface energy and work function", "of": {"face": "(1 1 1)", "terminations": ["1.5 Al (out of 2 Al), with 2 Al at 0.19 Å and GdAl at 0.79 Å beneath it as cut", "0.5 Al (out of 2 Al), with 2 Al at 0.33 Å, Al at 0.91 Å and Al at 1.07 Å beneath it as cut"]}, "method": {"name": "r²SCAN on a slab", "program": "dft", "known_error": "In our r²SCAN tests on four faces of Fe and Ni, work functions were 0.25 to 1.0 eV too low, and Fe's mean surface energy matched measurement; other magnets' are untested."}, "notes": ["The slab was started in the crystal's magnetic order, and no other was tried at the face.", "The surface stress is rough: in our test on one face of a metal, it went from 0.8 to 1.9 N/m with the mesh and the thickness.", "The moments are sizes, for each element's outermost atoms, however deep those lie. Each is within a sphere whose radius is about 0.4 of its atom's shortest bond, so a change in that bond at the face changes the value by that alone.", "The cut shares one plane's atoms unevenly between the two sides, and a face that ends in a whole plane can have very different values.", "The cut breaks 31.1 Al–Al (2.62 to 3.05 Å), 12.9 Ru–Al (2.56 to 2.74 Å), 10.4 Gd–Al (3.14 to 3.64 Å) and 2.6 Gd–Ru (3.45 Å) bonds per nm², for the two new faces together.", "The slab's two sides differ, so its energy and stress are their means, and any pair of numbers is in the order of the terminations.", "The slab is bare and stoichiometric. A learned potential (PET-OMat, with Tb for Gd) chose its cut and starting positions, from which r²SCAN relaxed it, with its middle held. A reconstruction may have been missed, and no other thickness was tried.", "The remaining notes are on the crystal's structure and ground state.", "r²SCAN can choose the wrong magnetic order in a metal."], "structure": {"cell": {"a": 9.032, "b": 10.213, "c": 9.096}, "sites": [["Gd", "4c", 0, 0.1258, 0.25], ["Ru", "8d", 0.25, 0.25, 0], ["Al", "8e", 0.2263, 0, 0], ["Al", "8f", 0, 0.1587, 0.6004], ["Al", "8f", 0, 0.377, 0.0503], ["Al", "8g", 0.1497, 0.6304, 0.25], ["Al", "8g", 0.2258, 0.3646, 0.25]], "relaxed_in": "r²SCAN", "starting_structure": "a calculated one from the Materials Project", "slab": {"atoms": 104, "thickness_A": 10.9, "surface_cell": {"a": 12.82, "b": 13.63, "gamma": 62.2}}}, "values": {"mean_surface_energy_J_per_m2": 1.74, "work_function_eV": [4.1, 4.41], "mean_tensile_surface_stress_averaged_over_directions_N_per_m": 1.3, "outer_atoms_move_out_from_slab_middle_A": [{"Al": {"least": -0.22, "greatest": -0.12}}, {"Al": -0.16}], "moment_within_spheres_of_topmost_atoms_μB": [{"Gd": 7.15}, {"Gd": 7.13}], "their_moment_within_spheres_in_the_crystal_μB": [{"Gd": 7.14}, {"Gd": 7.14}]}, "ground_state": {"method": "r²SCAN", "program": "dft", "energy_above_hull_meV_per_atom": 0, "magnetic_order": "antiferromagnetic"}, "notes_on_the_results": {"notes": ["Another cut of this face gives 1.73 J/m², as the mean of its two sides."]}, "run_times": {"this_property": ["The learned potential PET-OMat, first guess at the structure, which DFT may not use (52 atoms): 9 s on 4 vCPUs (Intel Xeon).", "The learned potential PET-OMat, screening and relaxations of candidate slabs, 8 runs: from 10 s (at most 96 atoms) to 7.9 min (at most 200 atoms, 10 faces) on 16 vCPUs, summing to 13 min.", "r²SCAN relaxation in a fixed cell, 5 runs (104 atoms, spin-polarised, cell with vacuum): from 2.2 min (16 k-points, 5 steps) to 8.7 min (9 k-points, 6 steps) on 16 vCPUs, summing to 28 min.", "r²SCAN single point (104 atoms, 36 k-points, spin-polarised, cell with vacuum): 12 s on one H100 GPU.", "r²SCAN single point, 7 runs (spin-polarised): from 80 s (52 atoms, 288 k-points) to 17 min (104 atoms, 20 k-points, cell with vacuum) on 16 vCPUs, summing to 65 min.", "Together these used 28 vCPU-hours and 12 s of an H100.", "These runs were for 5 cuts of its faces together."]}}